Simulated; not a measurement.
{"formula": "Sc3Cu2Ag", "space_group": "P4/mmm", "property": "optical response and colour of a metal", "method": {"name": "r²SCAN", "program": "dft", "known_error": "In our tests on 21 metals, its reflectance near 633 nm missed the measured one by 4 percentage points in the median, but by 19 to 28 in copper, TiN and AuAl₂, and in an earlier test by 38 in VN."}, "notes": ["The spectrum is that of independent particles, without local fields or spin–orbit coupling. The free electrons' damping isn't calculated, but taken as 0.1 eV. The transitions between bands are smeared by 0.1 eV, and their lifetimes, which would smooth peaks and dips, are left out.", "A reflectance is a flat surface's at normal incidence, and the colour is that of its mirror reflection in daylight. They and ε are means over polarisations. The film is free-standing and has that mean ε, and the sunlight is AM1.5G. The sphere is far smaller than the wavelength, and a value for a range is a mean over photon energy. The dip is the lowest clear local minimum from 390 to 750 nm, and its place is only rough.", "r²SCAN puts the filled d bands of Cu too high, so any transitions from them begin too low, in a true metal by some tenths of an eV.", "The lowest plasmon is taken as the first energy at which ε₁ rises through zero with an ε₂ under 2, or under 5 if that zero is sharp. The strongest peak of energy loss can lie far higher. Over 8 eV ε₁ often grazes zero, so the plasmon can be many eV wide, and another zero could have counted. Its energy hasn't been tested against measurement."], "values": {"unscreened_plasma_energy_of_free_electrons_eV": 5.03, "least_unscreened_plasma_energy_over_polarisations_eV": 4.9, "polarisation_of_plasmon_and_onset": "none, as they are those of the mean ε", "lowest_plasmon_eV": 12.26, "interband_onset_eV": null, "reflectance_percent": {"450 nm": 32, "550 nm": 38, "633 nm": 47, "650 nm": 49}, "permittivity_at_633_nm": {"ε1": -2.7, "ε2": 7.1}, "dip_in_reflectance": {"wavelength_nm": 480, "reflectance_percent": 29}, "interband_ε2": {"0.5 eV": 81, "0.75 eV": 31, "1 eV": 12, "1.25 eV": 8.1, "1.5 eV": 7.6, "2 eV": 6.8, "3 eV": 8.1, "5 eV": 7.8}, "plasmonic_quality_−ε1/ε2_at_633_nm": 0.38, "colour_CIELAB": {"L*": 68, "a*": 7, "b*": 9, "C*": 12}, "sunlight_absorbed_by_an_opaque_piece_percent": 40, "daylight_through_a_10_nm_film_percent": 52, "width_of_hyperbolic_range_eV": 0.0, "absorption_of_a_small_sphere_in_water_um2_per_um3": {"400 to 700 nm": 27, "700 to 1350 nm": 8.9}, "mean_interband_ε2_from_800_to_2500_nm": 22}, "structure": {"cell": {"a": 3.272, "c": 10.046}, "sites": [["Sc", "1a", 0, 0, 0], ["Sc", "2g", 0, 0, 0.3174], ["Cu", "2h", 0.5, 0.5, 0.1599], ["Ag", "1d", 0.5, 0.5, 0.5]], "relaxed_in": "r²SCAN", "starting_structure": "a calculated one from the Alexandria database"}, "ground_state": {"method": "r²SCAN", "program": "dft", "energy_above_hull_meV_per_atom": 2, "magnetic_order": "none"}, "notes_on_the_results": {"notes": ["The free electrons' plasma energy is 5.03 eV (5.1 across c and 4.9 along c). The mean ε₁ first rises through zero at 2.35 eV, but with an ε₂ of 6.1 that is too damped to count as a plasmon. The lowest zero that is sharp, or has little loss, is the plasmon at 12.26 eV.", "Up to 8 eV, the mean ε₂ of the transitions between bands has local peaks of 9.0 at 3.8 eV and 9.2 at 5.4 eV. It is already over 1 at 0.3 eV, the lowest energy that is looked at, so no onset is given. A clear window, in which it stays under 1 just above the plasmon, is looked for only where the plasmon lies under 5 eV.", "At 633 nm, depending on the polarisation, it reflects 46% across c and 49% along c, a contrast of 3 points.", "Between 0.5 and 5 eV, a small sphere of it in water absorbs with its most prominent peak at 2.26 eV, where its cross-section for each volume is 32 μm² per μm³ and ε is −0.68 + 6.0i. By 5 eV that cross-section has risen further, to 43. The sphere's plasmon needs ε₁ near −3.5 and a small ε₂.", "From 5.48 eV to 5.90 eV, ε₁ is negative for one polarisation and positive for another, and that is the widest of several such stretches. But to count as hyperbolic it has to be larger in size than ε₂ in both, and no such range is 0.05 eV wide. Within that stretch it comes nearest at 5.76 eV, where ε is −1.2 + 8.1i across c and 0.48 + 7.9i along c."]}, "run_times": {"this_property": ["r²SCAN single point with independent-particle optics (6 atoms, 588 k-points, 147-point k-mesh for the optics, 96 bands, k·p interpolation between the k-points): 39 s on 4 vCPUs (AMD EPYC)."]}}